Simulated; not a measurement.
{"formula": "SrHfBr6", "space_group": "C2/m", "property": "electric field gradients and quadrupole couplings", "method": {"name": "r²SCAN+rVV10", "program": "dft", "known_error": "In our tests on 74 crystals, 83 quadrupole couplings of various elements lay typically 10% from the measured ones, and within 25% four times in five, though small ones can be far off."}, "notes": ["The gradients are for atoms at rest. Vzz is the tensor's principal value of largest size. A coupling is the size of eQVzz/h, for the isotope's tabulated quadrupole moment Q (Stone, IAEA, INDC(NDS)-0833, 2021). A site's number counts its element's sites in the structure's order.", "Spin–orbit coupling is left out, which can move the gradients at and beside Hf. In our tests it moved some heavy elements' by next to nothing, and Bi's in Bi₂Se₃ by over half.", "The remaining notes are on the crystal's structure and ground state.", "The gap of a halide in r²SCAN+rVV10 is typically 25 to 35% too narrow, by our tests.", "With spin–orbit coupling a gap in r²SCAN+rVV10 is usually too narrow, so it needn't be nearer the real one than the gap without."], "values": {"sites": {"Sr": {"Vzz_1e21_V_per_m2": -3.97, "asymmetry": 0.07, "isotope": "87Sr", "quadrupole_coupling_size_MHz": 29.3, "highest_NQR_line_MHz": 4.87}, "Hf": {"Vzz_1e21_V_per_m2": 1.64, "asymmetry": 0.58, "isotope": "177Hf", "quadrupole_coupling_size_MHz": 134, "highest_NQR_line_MHz": 27.7}, "Br1": {"Vzz_1e21_V_per_m2": 20.6, "asymmetry": 0.05, "Vzz_axis": "towards a neighbouring Hf", "isotope": "79Br", "quadrupole_coupling_size_MHz": 154, "highest_NQR_line_MHz": 77.0}, "Br2": {"Vzz_1e21_V_per_m2": 14.4, "asymmetry": 0.72, "Vzz_axis": "towards a neighbouring Hf", "isotope": "79Br", "quadrupole_coupling_size_MHz": 108, "highest_NQR_line_MHz": 58.2}}}, "structure": {"cell": {"a": 7.134, "b": 11.394, "c": 6.875, "beta": 106.19}, "sites": [["Sr", "2a", 0, 0, 0], ["Hf", "2d", 0, 0.5, 0.5], ["Br", "4i", 0.2482, 0, 0.7086], ["Br", "8j", 0.1999, 0.3357, 0.7345]], "relaxed_in": "r²SCAN+rVV10", "starting_structure": "a calculated one from the Alexandria database"}, "ground_state": {"method": "r²SCAN+rVV10", "program": "dft", "energy_above_hull_meV_per_atom": 37, "magnetic_order": "none"}, "notes_on_the_results": {"notes": ["By Löwdin's projections, Br1's p orbital along the axis of Vzz holds 1.69 electrons, and the two across it 1.85 each on average; Br2's p orbital along the axis of Vzz holds 1.70 electrons, and the two across it 1.83 each on average. These counts move charge from anions to cations, so they compare only between sites with like neighbours, and to about 0.03 electron. In our tests an imbalance of under 0.2 electron followed the gradient poorly."]}, "run_times": {"this_property": ["r²SCAN+rVV10 single point with electric field gradients (8 atoms, 160 k-points): 31 s on 4 vCPUs (Intel Xeon).", "r²SCAN+rVV10 single point (8 atoms, 160 k-points): 39 s on 4 vCPUs (Intel Xeon).", "Together these used 4.7 vCPU-minutes."]}}